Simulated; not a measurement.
{"formula": "SrGa", "space_group": "Cmcm", "property": "electric field gradients and quadrupole couplings", "method": {"name": "r²SCAN", "program": "dft", "known_error": "In our tests on 74 crystals, 83 quadrupole couplings of various elements lay typically 10% from the measured ones, and within 25% four times in five, though small ones can be far off."}, "notes": ["The gradients are for atoms at rest. Vzz is the tensor's principal value of largest size. A coupling is the size of eQVzz/h, for the isotope's tabulated quadrupole moment Q (Stone, IAEA, INDC(NDS)-0833, 2021)."], "caution": "Some of these results are doubtful; see the notes after them.", "values": {"sites": {"Sr": {"Vzz_1e21_V_per_m2": 0.28, "asymmetry": 0.99, "isotope": "87Sr", "quadrupole_coupling_size_MHz": 2.05, "highest_NQR_line_MHz": 0.313}, "Ga": {"Vzz_1e21_V_per_m2": -3.36, "asymmetry": 0.05, "Vzz_axis": "along c", "isotope": "69Ga", "quadrupole_coupling_size_MHz": 13.9, "highest_NQR_line_MHz": 6.95}}}, "structure": {"cell": {"a": 4.801, "b": 11.803, "c": 4.415}, "sites": [["Sr", "4c", 0, 0.1414, 0.25], ["Ga", "4c", 0, 0.4425, 0.25]], "relaxed_in": "r²SCAN", "starting_structure": "a calculated one from the Alexandria database"}, "ground_state": {"method": "r²SCAN", "program": "dft", "energy_above_hull_meV_per_atom": 25, "magnetic_order": "none"}, "notes_on_the_results": {"notes": ["By Löwdin's projections, Ga's p orbital along the axis of Vzz holds 0.75 electrons, and the two across it 0.83 each on average. These counts move charge from anions to cations, so they compare only between sites with like neighbours, and to about 0.03 electron. In our tests an imbalance of under 0.2 electron followed the gradient poorly.", "At Sr, a coarser mesh of k-points may change the gradient by up to a quarter, or by 0.04 × 10²¹ V/m² where it is small.", "Where the asymmetry is near 1, Vzz's sign and axis say little."]}, "run_times": {"this_property": ["r²SCAN single point with electric field gradients, 2 runs (4 atoms): 7 s (3,234 k-points) and 68 s (8,064 k-points) on 16 vCPUs.", "r²SCAN single point (4 atoms, 1,760 k-points): 53 s on 4 vCPUs (Intel Xeon).", "Together these used 24 vCPU-minutes."]}}